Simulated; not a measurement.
{"formula": "Ti3AlC", "space_group": "Pm-3m", "property": "plasma frequency and Fermi velocity", "method": {"name": "r²SCAN", "program": "The DFT code and BoltzTraP2 26.3.1", "known_error": "In our tests on 28 metals, its plasma frequencies missed the measured ones by 13% in the median and were mostly too high, most of all in the magnets Fe and FeSn, at 1.7 and 2.6 times the measured."}, "notes": ["BoltzTraP2 interpolated the bands from 110 irreducible k-points. The sums over the Fermi surface are at 300 K, without spin–orbit coupling. The plasma frequency is Drude's, unscreened. All electrons are taken to have one mean free path λ, which isn't calculated. Correlations that make electrons heavier are left out."], "values": {"plasma_frequency_eV": 3.14, "rms_fermi_velocity_1e5_m_per_s": 3.26, "resistivity_times_mean_free_path_1e-16_ohm_m2": 16.3}, "structure": {"cell": {"a": 4.167}, "sites": [["Ti", "3c", 0, 0.5, 0.5], ["Al", "1a", 0, 0, 0], ["C", "1b", 0.5, 0.5, 0.5]], "relaxed_in": "r²SCAN", "starting_structure": "a calculated one from the Materials Project"}, "ground_state": {"method": "r²SCAN", "program": "dft", "energy_above_hull_meV_per_atom": 0, "magnetic_order": "none"}, "run_times": {"this_property": ["r²SCAN single point with band energies, 3 runs (5 atoms, 686 k-points): from 3 s (bands at 56 k-points) to 5 s (bands at 320 k-points) on 4 vCPUs (AMD EPYC), summing to 11 s.", "BoltzTraP2, band interpolation and Boltzmann transport, 2 runs (5 atoms, 5 bands): 4 s (56 irreducible k-points) and 4 s (110 irreducible k-points) on 4 vCPUs (AMD EPYC).", "Together these used 76 vCPU-seconds."]}}